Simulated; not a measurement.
{"formula": "PrPt", "space_group": "Pnma", "property": "cell", "units": {"volume": "Å³ per atom", "a": "Å", "b": "Å", "c": "Å"}, "notes": ["A calculated cell leaves out zero-point and thermal expansion, unless its method names them.", "The starting structure is a calculated one from the Materials Project, with 8 atoms in the primitive cell.", "Our PAW files hold the 4f electrons of Pr in the core, as those of a trivalent ion, so its 4f moments and levels are left out unless a method treats that shell by name.", "A method without structure_from relaxed the crystal itself. Its time sums all of its runs on this crystal, with any search of magnetic orders. A method with structure_from starts from that ground state, whose runs its time leaves out, and so does one with relaxed_again_from, which then relaxes the crystal by its own method. Runs on elements and free atoms, which many crystals share, are mostly left out too. Machines differ, so like runs' times can differ severalfold. K-points are counted before symmetry."], "calculated": {"learned potentials": [{"method": "MACE-MPA-0 (a learned potential that was trained on PBE), at its own relaxed structure and not DFT's", "program": "UPET 0.3.1; MACE 0.3.16; ASE 3.30", "calculation": "a look by learned potentials", "values": {"volume": 24.88}, "vCPU_hours": 0.24, "longest_run": "The learned potentials MACE-MPA-0 and PET-OMat, relaxation in each (36 atoms): 41 s on 4 vCPUs (AMD EPYC)", "time_is_shared_with": ["PET-OMat"]}, {"method": "PET-OMat (a learned potential that was trained on PBE), at its own relaxed structure and not DFT's", "program": "UPET 0.3.1; MACE 0.3.16; ASE 3.30", "calculation": "a look by learned potentials", "values": {"volume": 24.83}, "vCPU_hours": 0.24, "longest_run": "The learned potentials MACE-MPA-0 and PET-OMat, relaxation in each (36 atoms): 41 s on 4 vCPUs (AMD EPYC)", "time_is_shared_with": ["MACE-MPA-0"]}], "the local density approximation": [{"method": "LDA", "program": "our DFT code", "values": {"volume": 23.24, "a": 7.275, "b": 4.518, "c": 5.657}, "vCPU_hours": 0.18, "longest_run": "Our DFT code, LDA relaxation (8 atoms, 200 k-points, 6 steps): 30 s on 4 vCPUs (AMD EPYC)"}], "GGAs": [{"method": "AM05", "program": "VASP 6.6.1", "values": {"volume": 23.72, "a": 7.302, "b": 4.573, "c": 5.682}}, {"method": "BLYP", "program": "our DFT code", "values": {"volume": 26.39, "a": 7.633, "b": 4.693, "c": 5.895}, "vCPU_hours": 0.2, "longest_run": "Our DFT code, BLYP relaxation (8 atoms, 200 k-points, 8 steps): 40 s on 4 vCPUs (AMD EPYC)"}, {"method": "PBE", "program": "VASP 6.6.1", "values": {"volume": 24.87, "a": 7.435, "b": 4.631, "c": 5.778}}, {"method": "PBE", "program": "our DFT code", "values": {"volume": 24.97, "a": 7.45, "b": 4.633, "c": 5.788}, "vCPU_hours": 0.16, "longest_run": "Our DFT code, PBE relaxation (8 atoms, 200 k-points, 5 steps): 26 s on 4 vCPUs (AMD EPYC)"}, {"method": "PBEsol", "program": "our DFT code", "values": {"volume": 23.84, "a": 7.333, "b": 4.561, "c": 5.704}, "vCPU_hours": 0.23, "longest_run": "Our DFT code, PBEsol relaxation (8 atoms, 200 k-points, 7 steps): 36 s on 4 vCPUs (AMD EPYC)"}, {"method": "PBEsol", "program": "VASP 6.6.1", "values": {"volume": 23.72, "a": 7.309, "b": 4.567, "c": 5.685}}, {"method": "revPBE", "program": "our DFT code", "values": {"volume": 25.44, "a": 7.498, "b": 4.662, "c": 5.823}, "vCPU_hours": 0.19, "longest_run": "Our DFT code, revPBE relaxation (8 atoms, 200 k-points, 6 steps): 33 s on 4 vCPUs (AMD EPYC)"}, {"method": "RPBE", "program": "our DFT code", "values": {"volume": 25.63, "a": 7.516, "b": 4.674, "c": 5.837}, "vCPU_hours": 0.17, "longest_run": "Our DFT code, RPBE relaxation (8 atoms, 200 k-points, 6 steps): 33 s on 4 vCPUs (AMD EPYC)"}], "GGAs with dispersion forces": [{"method": "BEEF-vdW", "program": "VASP 6.6.1", "values": {"volume": 25.34, "a": 7.423, "b": 4.697, "c": 5.814}}, {"method": "optB86b-vdW", "program": "VASP 6.6.1", "values": {"volume": 24.24, "a": 7.345, "b": 4.61, "c": 5.728}}, {"method": "optB88-vdW", "program": "VASP 6.6.1", "values": {"volume": 24.74, "a": 7.4, "b": 4.633, "c": 5.772}}, {"method": "PBE+D3", "program": "our DFT code", "values": {"volume": 24.06, "a": 7.322, "b": 4.591, "c": 5.726}, "vCPU_hours": 0.17, "longest_run": "Our DFT code, PBE+D3 relaxation (8 atoms, 200 k-points, 6 steps): 29 s on 4 vCPUs (AMD EPYC)"}, {"method": "rev-vdW-DF2", "program": "VASP 6.6.1", "values": {"volume": 24.32, "a": 7.356, "b": 4.613, "c": 5.733}}, {"method": "revPBE+D3", "program": "our DFT code", "values": {"volume": 23.74, "a": 7.266, "b": 4.581, "c": 5.707}, "vCPU_hours": 0.2, "longest_run": "Our DFT code, revPBE+D3 relaxation (8 atoms, 200 k-points, 6 steps): 31 s on 4 vCPUs (AMD EPYC)"}, {"method": "rVV10", "program": "VASP 6.6.1", "values": {"volume": 25.54, "a": 7.479, "b": 4.685, "c": 5.832}}, {"method": "vdW-DF-cx", "program": "VASP 6.6.1", "values": {"volume": 23.87, "a": 7.302, "b": 4.587, "c": 5.701}}, {"method": "vdW-DF2", "program": "VASP 6.6.1", "values": {"volume": 27.22, "a": 7.682, "b": 4.751, "c": 5.966}}, {"method": "vdW-DF3-opt2", "program": "VASP 6.6.1", "values": {"volume": 24.21, "a": 7.343, "b": 4.606, "c": 5.726}}], "meta-GGAs": [{"method": "LAK", "program": "VASP 6.6.1", "values": {"volume": 25.96, "a": 7.529, "b": 4.72, "c": 5.845}}, {"method": "MS2", "program": "VASP 6.6.1", "values": {"volume": 23.78, "a": 7.333, "b": 4.563, "c": 5.684}}, {"method": "OFR2", "program": "VASP 6.6.1", "values": {"volume": 23.9, "a": 7.357, "b": 4.564, "c": 5.695}}, {"method": "revTPSS", "program": "VASP 6.6.1", "values": {"volume": 23.94, "a": 7.304, "b": 4.589, "c": 5.713}}, {"method": "r²SCAN", "program": "our DFT code", "values": {"volume": 24.63, "a": 7.441, "b": 4.602, "c": 5.754}}, {"method": "r²SCAN", "program": "VASP 6.6.1", "values": {"volume": 24.54, "a": 7.432, "b": 4.601, "c": 5.742}}, {"method": "r²SCAN+D3", "program": "our DFT code", "values": {"volume": 24.22, "a": 7.384, "b": 4.583, "c": 5.725}, "vCPU_hours": 0.17, "longest_run": "Our DFT code, r²SCAN+D3 single point (8 atoms, 480 k-points): 17 s on 4 vCPUs (AMD EPYC)"}, {"method": "r²SCAN+D4", "program": "our DFT code", "values": {"volume": 24.4, "a": 7.409, "b": 4.592, "c": 5.738}, "vCPU_hours": 0.17, "longest_run": "Our DFT code, r²SCAN+D4 single point (8 atoms, 160 k-points, spin-polarised, light settings): 13 s on 4 vCPUs (AMD EPYC)"}, {"method": "r²SCAN+rVV10", "program": "our DFT code", "values": {"volume": 24.25, "a": 7.391, "b": 4.583, "c": 5.729}}, {"method": "r²SCAN-L", "program": "VASP 6.6.1", "values": {"volume": 24.85, "a": 7.431, "b": 4.633, "c": 5.775}}, {"method": "SCAN", "program": "VASP 6.6.1", "values": {"volume": 24.13, "a": 7.437, "b": 4.552, "c": 5.703}}], "hybrid functionals": [{"method": "B3LYP", "program": "our DFT code", "values": {"volume": 25.82, "a": 7.494, "b": 4.752, "c": 5.8}, "vCPU_hours": 5.7, "longest_run": "Our DFT code, B3LYP relaxation (8 atoms, 90 k-points, 7 steps): 10 min on 16 vCPUs (AMD EPYC)"}, {"method": "HSE06", "program": "our DFT code", "values": {"volume": 24.62, "a": 7.371, "b": 4.66, "c": 5.735}, "vCPU_hours": 6.6, "longest_run": "Our DFT code, HSE06 relaxation (8 atoms, 90 k-points, 7 steps): 14 min on 16 vCPUs (Intel Xeon)"}, {"method": "HSE06+D3", "program": "our DFT code", "values": {"volume": 23.27, "a": 7.171, "b": 4.597, "c": 5.648}, "vCPU_hours": 3.6, "longest_run": "Our DFT code, HSE06+D3 relaxation (8 atoms, 90 k-points, 7 steps): 5.8 min on 16 vCPUs (AMD EPYC)"}, {"method": "HSEsol", "program": "our DFT code", "values": {"volume": 23.91, "a": 7.287, "b": 4.615, "c": 5.687}, "vCPU_hours": 4.1, "longest_run": "Our DFT code, HSEsol relaxation (8 atoms, 90 k-points, 6 steps): 5.7 min on 16 vCPUs (AMD EPYC)"}, {"method": "PBE0", "program": "our DFT code", "values": {"volume": 24.68, "a": 7.355, "b": 4.691, "c": 5.722}, "vCPU_hours": 8.7, "longest_run": "Our DFT code, PBE0 relaxation (8 atoms, 90 k-points, 5 steps): 11 min on 16 vCPUs (Intel Xeon)"}, {"method": "r²SCAN0", "program": "our DFT code", "values": {"volume": 24.54, "a": 7.359, "b": 4.673, "c": 5.708}, "vCPU_hours": 6.6, "longest_run": "Our DFT code, r²SCAN0 single point (8 atoms, 90 k-points, spin-polarised): 7.5 min on 16 vCPUs (AMD EPYC)"}, {"method": "r²SCANh", "program": "our DFT code", "values": {"volume": 24.59, "a": 7.393, "b": 4.644, "c": 5.731}, "vCPU_hours": 3.8, "longest_run": "Our DFT code, r²SCANh relaxation (8 atoms, 90 k-points, 5 steps): 4.3 min on 16 vCPUs (AMD EPYC)"}]}, "without_a_value": [{"methods": ["HSE06 in VASP"], "why": "Our set-up doesn't run it."}, {"methods": ["r²SCAN in ABINIT"], "why": "Our set-up doesn't run it."}]}